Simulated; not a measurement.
{"formula": "Ho4CoCd", "space_group": "F-43m", "property": "plasma frequency and Fermi velocity", "method": {"name": "r²SCAN", "program": "Our DFT code and BoltzTraP2 26.3.1", "known_error": "In our tests on 28 metals, its plasma frequencies missed the measured ones by 13% in the median and were mostly too high, most of all in the magnets Fe and FeSn, at 1.7 and 2.6 times the measured."}, "notes": ["BoltzTraP2 interpolated the bands from 249 irreducible k-points. The sums over the Fermi surface are at 300 K, without spin–orbit coupling. The plasma frequency is Drude's, unscreened. All electrons are taken to have one mean free path λ, which isn't calculated. Correlations that make electrons heavier are left out.", "The remaining notes are on the crystal's structure and ground state.", "Ho is calculated as trivalent, with its 4f electrons held in the core, so their moment and levels are left out. Its PAW file is pslibrary's, regenerated with an added f projector that was set by agreement with VASP."], "structure": {"cell": {"a": 13.267}, "sites": [["Ho", "16e", 0.0963, 0.0963, 0.0963], ["Ho", "24f", 0.311, 0, 0], ["Ho", "24g", 0.5615, 0.25, 0.25], ["Co", "16e", 0.8905, 0.8905, 0.8905], ["Cd", "16e", 0.3299, 0.3299, 0.3299]], "relaxed_in": "r²SCAN", "starting_structure": "a calculated one from the Materials Project"}, "values": {"plasma_frequency_eV": 1.77, "rms_fermi_velocity_1e5_m_per_s": 1.96, "resistivity_times_mean_free_path_1e-16_ohm_m2": 33.0}, "ground_state": {"method": "r²SCAN", "program": "our DFT code", "energy_above_hull_meV_per_atom": 0, "magnetic_order_without_4f_moments": "none"}, "notes_on_the_results": {"notes": ["On their own k-mesh, these sums have 0.76 states per eV and atom at the Fermi level."]}, "run_times": {"this_property": ["Our DFT code, r²SCAN single point with band energies, 9 runs (24 atoms, 5×5×5 k-mesh): from 20 s (bands at 10 k-points) to 4.0 min (bands at 320 k-points) on 16 vCPUs (AMD EPYC), summing to 20 min.", "BoltzTraP2, band interpolation and Boltzmann transport, 5 runs (24 atoms, 15 bands): from 4 s (10 irreducible k-points) to 9 s (249 irreducible k-points) on 4 vCPUs (AMD EPYC), summing to 26 s.", "Together these used 5.4 vCPU-hours."]}}